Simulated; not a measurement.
{"formula": "Ag2AlBSe4", "space_group": "I-4", "property": "Pockels effect", "method": {"name": "r²SCAN perturbation theory for χ⁽²⁾, the Raman tensors, the Born charges and the vibrations at Γ, in a clamped cell at 0 K and at low optical frequency", "program": "The DFT code, with our own scripts for combining those by Veithen, Gonze and Ghosez's formula", "known_error": "In our tests on ten bulk crystals with gaps over 1.5 eV in r²SCAN, a main entry was typically 16% from the measured one and 0.6 to 1.3 times it, but three or four times off against films of AlN and GaN, and other entries were rougher."}, "notes": ["r is in Voigt's notation, with x, y and z along a, b and c. Symmetry gives the entries that aren't listed, and all change sign in the inverted crystal.", "Each largest value is over all polarisations of the light and directions of the field. The field's sense, which isn't given, is the one that makes r positive, and its parts' signs follow that.", "A field E changes the refractive index n by −n³rE/2.", "The remaining notes are on the crystal's structure and ground state.", "r²SCAN puts Cu's and Ag's filled d levels too high, so such a compound's gap is typically 0.6 to 1.1 eV too narrow, and can close."], "structure": {"cell": {"a": 5.87, "c": 10.145}, "sites": [["Ag", "2a", 0, 0, 0], ["Ag", "2c", 0, 0.5, 0.25], ["Al", "2b", 0, 0, 0.5], ["B", "2d", 0, 0.5, 0.75], ["Se", "8g", 0.191, 0.2773, 0.635]], "relaxed_in": "r²SCAN", "starting_structure": "a calculated one from the Alexandria database"}, "values": {"largest_r_pm_per_V": 2.46, "largest_n3r_pm_per_V": 45.4, "largest_n3r_over_the_permittivity_along_the_field_pm_per_V": 4.75, "of_the_largest_r": {"light_polarised": "at θ = 50° from z and φ = −36° from x", "field": "at θ = 66° from z and φ = −33° from x", "electrons_part_pm_per_V": 1.56, "ions_part_pm_per_V": 0.9, "clamped_permittivity_along_the_field": 9.63, "vibrations_that_give_most": [{"frequency_cm-1": 103, "part_pm_per_V": 0.3, "kinetic_energy": "57% on Ag and 35% on Se"}, {"frequency_cm-1": 25, "part_pm_per_V": 0.25, "kinetic_energy": "66% on Ag and 32% on Se"}, {"frequency_cm-1": 146, "part_pm_per_V": 0.24, "kinetic_energy": "69% on Se and 27% on Ag"}]}, "r_pm_per_V": {"r41": -2.13, "r63": -1.62, "r51": 0.83, "r13": 0.54}, "electrons_parts_pm_per_V": {"r41": -1.27, "r63": -1.19, "r51": 0.56, "r13": 0.52}, "ions_parts_pm_per_V": {"r41": -0.85, "r63": -0.43, "r51": 0.28, "r13": 0.02}, "refractive_indices_for_light_polarised": {"across c": 2.68, "along c": 2.587}}, "ground_state": {"method": "r²SCAN", "program": "dft", "energy_above_hull_meV_per_atom": 37, "magnetic_order": "none"}, "notes_on_the_results": {"notes": ["The electrons' response keeps r²SCAN's own gap, which is about 1.8 eV on its k-mesh, though a mesh can miss the band edges. The cell is clamped, as above its acoustic resonances, so the part that a piezoelectric strain adds is left out.", "The product n³r is largest for about the same light and field as r.", "The ratio of n³r to the clamped permittivity along the field is largest for about the same light and field as n³r."]}, "run_times": {"this_property": ["r²SCAN DFPT Raman tensors and χ⁽²⁾ with their ground state (8 atoms, 4×4×4 k-mesh, 7×7×7 k-mesh for the density and further k-points of its own for the field's response): 5.2 min on 16 vCPUs (AMD EPYC).", "r²SCAN DFPT Γ-point phonons, permittivity and Born charges with their ground state (8 atoms, 5×5×5 k-mesh, further k-points of its own for the field's response): 48 s on 16 vCPUs (AMD EPYC).", "Together these used 95 vCPU-minutes."]}}